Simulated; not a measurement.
{"formula": "BaPd3Sb2", "space_group": "C2/m", "property": "Bader charges", "method": {"name": "r²SCAN, with Bader's analysis of the density", "program": "our DFT code", "known_error": "In our tests on over 100 crystals, our DFT code's and VASP's mean charges of an element differed by 0.01 e in the median, and by about 0.3 e at most, in perchlorates, where our DFT code's match a calculation with all the electrons."}, "notes": ["Sites are numbered by element in the order of the structure's list, and are given only where an element's atoms differ by 0.05 e or more.", "A Bader charge is not an oxidation state: in a salt it's usually smaller, and in an alloy it also counts how the atoms share the space.", "Our own script averages the atoms' charges, and gives any maximum of the density on a bond between two like atoms of a non-metal or metalloid to those atoms.", "Electrons between the atoms, as in an electride, count as an atom's unless the density has a maximum there.", "The values leave out spin–orbit coupling."], "structure": {"cell": {"a": 17.491, "b": 4.507, "c": 7.911, "beta": 114.83}, "sites": [["Ba", "4i", 0.1517, 0, 0.0746], ["Pd", "4i", 0.0299, 0, 0.3696], ["Pd", "4i", 0.3092, 0, 0.5437], ["Pd", "4i", 0.4106, 0, 0.3488], ["Sb", "4i", 0.182, 0, 0.6514], ["Sb", "4i", 0.4742, 0, 0.7925]], "relaxed_in": "r²SCAN", "starting_structure": "a calculated one from the Alexandria database"}, "values": {"mean_charges_e": {"Ba": 1.3, "Pd": -0.4, "Sb": -0.05}, "charges_of_unlike_sites_e": {"Pd1": -0.4, "Pd2": -0.44, "Pd3": -0.37}, "mean_basin_volumes_Å3": {"Ba": 28.0, "Pd": 20.1, "Sb": 26.6}}, "ground_state": {"method": "r²SCAN", "program": "our DFT code", "energy_above_hull_meV_per_atom": 48, "magnetic_order": "none"}, "run_times": {"this_property": ["Our DFT code, r²SCAN single point with Bader charges (12 atoms, 384 k-points): 27 s on 16 vCPUs (AMD EPYC)."]}}